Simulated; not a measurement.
{"material": "amorphous C₃₈Si₃₇H₂₅ at 1.793 g/cm³", "family": "covalent amorphous films", "design": {"base": "Si", "second": "H", "second_percent": 25, "third": "C", "third_percent": 38, "fourth": null, "fourth_percent": 0, "packing": 75}, "nominal_atomic_percent": {"C": 38.0, "H": 25.0, "Si": 37.0}, "method": "One cell of this glass, which learned potentials quenched from the melt and DFT then relaxed. One cell's values scatter about the glass's. Springs hindered gas molecules from forming while it was hot, and where there is Si they also hinder any O from bonding to C or H. The density is an input. So fast a quench leaves far more dangling bonds than a real film has, and the composition may really crystallise or unmix. VASP then calculated the cells in r²SCAN+rVV10 at one k-point, without spin. A cell counts as relaxed if no force is over 0.15 eV/Å. A learned potential proposes how the ions follow a strain or a field, and directions in which it slides are pinned. That can leave one cell's modulus a fifth too high. The moduli are Voigt's averages, an upper bound. Neighbours are counted within 0.4 Å of the sum of their covalent radii but not across four-membered rings, and their means are over the atoms other than hydrogen. The mean bond length averages each kind of bond's median, and leaves out bonds to hydrogen. The formation energy is from the elements' crystals and molecules, whose runs had their own cutoff and k-meshes, with no correction. The electrons' responses are plain r²SCAN's. The spectrum is of independent electrons on a finer mesh, with the empty bands raised by HSE06's shift. The index is at 633 nm, from ε∞ in a finite field, with that spectrum's dispersion. A defect's absorption can pull a cell's index below √ε∞.", "check_against_measurements": {"summary": "Against measurements on deposited films, at their measured densities, this method's mean error, and its root-mean-square error in a change, were: Young's modulus 15% high and 31% (9 cases, and 4 with no value); index 31% high and 76% (10 cases, and 7 with no value); dielectric constant κ 4% low and 23% (13 cases, and 1 with no value). Over amorphous materials of all sorts, they were 1% high and 2% for 50 bond lengths, and 1% high and 13% for 53 coordination numbers. The index did no better than predicting no change. No formation energy or thermal conductivity was compared.", "properties": {"Young's modulus": {"bar": "missed, with an error in a change of 31%, against a bar of 22% and 143% for predicting no change", "least_change_taken_as_resolved": "37%"}, "dielectric constant κ": {"bar": "missed, with an error in a change of 23%, against a bar of 15% and 40% for predicting no change", "least_change_taken_as_resolved": "27%"}, "mean bond length": {"bar": "missed, with an error in a change of 2.7% among films, against a bar of 2% and 22% for predicting no change", "least_change_taken_as_resolved": "4%"}, "mean coordination number": {"bar": "missed, with an error in a change of 13% (15% among films), against a bar of 10% and 69% for predicting no change", "least_change_taken_as_resolved": "17%"}}, "failed": {"refractive index": "an error in a change of 76%, against a bar of 3.5% and 18% for predicting no change"}}, "atoms_in_the_cell": {"C": 46, "H": 30, "Si": 44}, "density_g_per_cm3": 1.793, "youngs_modulus_gpa": 97.801, "mean_coordination": 3.933, "mean_bond_length_angstrom": 1.901, "formation_energy_ev_per_atom": 0.077, "pressure_gpa": -3.727, "bulk_modulus_gpa": 48.43, "shear_modulus_gpa": 42.031, "hse06_gap_between_levels_at_gamma_ev": 1.223, "failures": ["It gave no response to a field. Its ε∞ was very uneven or far too large, as a level in the gap can make it, and is left out."], "structure_from_the_learned_potential": {"cubic_cell_side_angstrom": 11.898, "positions_angstrom": {"C": [[3.399, 1.331, 5.175], [0.543, 10.857, 8.354], [10.886, 6.133, 5.796], [0.264, 4.743, 3.526], [8.572, 0.786, 4.711], [0.305, 9.195, 1.089], [10.536, 11.26, 2.539], [2.919, 0.567, 8.27], [10.401, 7.038, 2.608], [2.057, 4.261, 0.937], [2.713, 2.204, 10.833], [1.763, 11.254, 2.624], [10.654, 11.026, 5.843], [1.718, 6.866, 2.633], [9.583, 9.602, 8.731], [2.049, 6.776, 5.693], [1.621, 11.032, 5.712], [3.173, 4.409, 4.116], [10.241, 6.627, 8.757], [9.344, 8.93, 0.809], [3.493, 9.578, 6.936], [10.809, 11.152, 10.993], [7.671, 10.656, 6.57], [1.704, 11.248, 11.125], [3.308, 9.083, 0.957], [8.878, 9.603, 3.853], [3.614, 4.313, 6.777], [0.826, 4.718, 9.578], [7.848, 5.314, 6.742], [0.161, 1.651, 9.603], [8.116, 7.957, 6.579], [5.056, 6.818, 5.678], [9.584, 0.642, 8.125], [0.295, 1.745, 6.799], [0.194, 8.365, 10.041], [0.044, 6.081, 0.336], [0.323, 1.525, 0.868], [3.176, 1.998, 2.112], [3.324, 8.981, 3.987], [1.02, 5.564, 8.241], [0.208, 8.893, 4.203], [9.757, 7.901, 11.763], [10.481, 3.793, 7.962], [0.806, 3.114, 6.121], [0.567, 1.386, 3.924], [0.27, 8.521, 7.155]], "H": [[4.164, 9.683, 3.87], [3.282, 8.508, 0.025], [4.415, 11.893, 10.599], [7.682, 7.484, 2.529], [9.188, 1.654, 4.459], [6.892, 9.158, 8.84], [4.172, 3.908, 7.625], [9.275, 5.113, 0.831], [9.352, 4.856, 3.828], [4.442, 7.017, 2.363], [10.449, 3.018, 4.654], [4.45, 1.554, 4.944], [3.643, 2.781, 10.815], [6.199, 6.875, 8.178], [4.078, 1.466, 1.789], [6.39, 9.052, 4.709], [9.479, 3.904, 7.546], [2.494, 6.396, 11.018], [6.712, 11.178, 6.633], [7.655, 4.541, 7.488], [4.1, 9.389, 7.829], [3.455, 6.712, 8.112], [10.002, 4.454, 10.647], [11.426, 2.28, 0.932], [7.946, 4.818, 5.772], [4.276, 9.597, 0.987], [5.786, 4.215, 5.021], [7.532, 1.126, 4.717], [4.8, 4.268, 1.844], [7.715, 11.692, 2.239]], "Si": [[10.575, 5.684, 3.958], [0.224, 0.36, 5.545], [10.651, 10.062, 4.213], [7.739, 9.263, 5.28], [1.886, 10.298, 0.967], [11.04, 10.002, 7.426], [11.791, 4.663, 6.884], [2.003, 2.412, 0.707], [0.51, 10.217, 10.079], [2.61, 5.833, 7.267], [4.601, 5.072, 5.313], [1.128, 0.729, 8.191], [0.015, 3.082, 4.394], [3.172, 11.746, 6.536], [0.92, 5.369, 1.858], [11.851, 7.883, 11.757], [1.878, 5.738, 4.144], [6.585, 6.758, 6.736], [0.184, 8.01, 2.604], [7.969, 9.327, 7.833], [0.329, 7.578, 5.633], [10.717, 4.883, 9.429], [1.482, 5.351, 11.306], [2.701, 3.153, 5.639], [8.939, 8.29, 2.506], [3.257, 7.911, 2.441], [10.092, 8.142, 9.858], [1.395, 2.924, 9.741], [2.415, 0.991, 3.506], [0.155, 0.416, 2.433], [1.638, 9.834, 7.167], [8.782, 11.44, 3.24], [9.775, 11.307, 9.422], [0.193, 0.587, 11.168], [9.327, 6.531, 6.956], [3.658, 8.041, 5.605], [1.768, 10.046, 4.119], [3.064, 0.399, 10.128], [9.058, 11.865, 6.377], [3.46, 3.848, 2.327], [10.834, 1.973, 8.157], [10.16, 6.302, 0.857], [0.159, 7.275, 8.512], [10.573, 10.273, 0.875]]}}, "structure_relaxed_by_dft": {"cubic_cell_side_angstrom": 11.898, "positions_angstrom": {"C": [[3.392, 1.334, 5.186], [0.543, 10.851, 8.348], [10.885, 6.132, 5.801], [0.265, 4.744, 3.534], [8.573, 0.772, 4.686], [0.319, 9.185, 1.09], [10.537, 11.213, 2.509], [2.899, 0.634, 8.283], [10.408, 7.03, 2.62], [2.038, 4.276, 0.918], [2.717, 2.193, 10.864], [1.747, 11.262, 2.628], [10.646, 11.005, 5.842], [1.716, 6.867, 2.637], [9.598, 9.598, 8.747], [2.067, 6.795, 5.699], [1.617, 11.028, 5.712], [3.178, 4.418, 4.124], [10.243, 6.626, 8.768], [9.404, 8.843, 0.78], [3.505, 9.613, 6.925], [10.809, 11.149, 10.971], [7.664, 10.651, 6.571], [1.696, 11.266, 11.143], [3.315, 9.1, 0.949], [8.879, 9.581, 3.855], [3.627, 4.317, 6.773], [0.834, 4.696, 9.56], [7.849, 5.316, 6.752], [0.158, 1.661, 9.6], [8.131, 7.959, 6.587], [5.074, 6.831, 5.658], [9.566, 0.637, 8.112], [0.262, 1.723, 6.791], [0.196, 8.367, 10.053], [0.031, 6.111, 0.32], [0.296, 1.529, 0.875], [3.137, 2.023, 2.135], [3.321, 8.984, 3.976], [1.025, 5.58, 8.232], [0.212, 8.891, 4.215], [9.569, 7.84, 11.741], [10.474, 3.798, 7.95], [0.805, 3.11, 6.128], [0.532, 1.376, 3.936], [0.265, 8.516, 7.162]], "H": [[4.152, 9.7, 3.848], [3.321, 8.55, 11.894], [4.417, 11.892, 10.615], [7.675, 7.496, 2.478], [9.18, 1.647, 4.423], [6.904, 9.158, 8.863], [4.208, 3.936, 7.619], [9.365, 5.01, 0.892], [9.345, 4.849, 3.809], [4.43, 7.002, 2.344], [10.42, 3.044, 4.68], [4.443, 1.563, 4.938], [3.657, 2.765, 10.869], [6.184, 6.893, 8.174], [4.032, 1.473, 1.81], [6.39, 9.036, 4.691], [9.473, 3.921, 7.533], [2.443, 6.444, 11.016], [6.717, 11.197, 6.64], [7.639, 4.533, 7.486], [4.13, 9.419, 7.807], [3.474, 6.718, 8.128], [10.007, 4.436, 10.651], [11.388, 2.281, 0.935], [7.961, 4.826, 5.775], [4.283, 9.618, 1.008], [5.798, 4.233, 5.005], [7.528, 1.111, 4.686], [4.79, 4.295, 1.842], [7.706, 11.649, 2.221]], "Si": [[10.572, 5.676, 3.972], [0.201, 0.339, 5.548], [10.655, 10.045, 4.216], [7.731, 9.257, 5.289], [1.904, 10.328, 0.967], [11.036, 9.993, 7.436], [11.784, 4.662, 6.875], [1.973, 2.416, 0.716], [0.505, 10.244, 10.079], [2.624, 5.842, 7.274], [4.612, 5.086, 5.308], [1.101, 0.734, 8.201], [11.889, 3.079, 4.413], [3.17, 11.755, 6.527], [0.925, 5.374, 1.871], [0.227, 7.871, 11.752], [1.887, 5.748, 4.161], [6.583, 6.758, 6.732], [0.187, 8.003, 2.629], [7.977, 9.329, 7.845], [0.336, 7.57, 5.64], [10.727, 4.868, 9.426], [1.476, 5.332, 11.28], [2.697, 3.156, 5.658], [8.96, 8.249, 2.554], [3.259, 7.918, 2.43], [10.099, 8.13, 9.871], [1.457, 2.902, 9.684], [2.388, 1.005, 3.531], [0.14, 0.414, 2.433], [1.637, 9.829, 7.165], [8.781, 11.41, 3.226], [9.739, 11.32, 9.424], [0.187, 0.609, 11.169], [9.33, 6.526, 6.97], [3.668, 8.043, 5.589], [1.769, 10.047, 4.125], [3.066, 0.417, 10.154], [9.056, 11.861, 6.363], [3.457, 3.865, 2.334], [10.817, 1.981, 8.151], [10.139, 6.276, 0.868], [0.154, 7.264, 8.499], [10.609, 10.277, 0.812]]}}, "run_times": ["melt and quenches on learned NEPs in LAMMPS, and an anneal on PET-MAD-S 1.6, 6 runs (119 to 121 atoms): 5,315 to 5,813 s each on 4 vCPUs (AMD EPYC).", "r²SCAN+rVV10 relaxation in VASP, 6 runs (119 to 121 atoms): 696 to 1,643 s each on 16 vCPUs (AMD EPYC, Intel Xeon).", "r²SCAN response to a field in VASP, 2 runs (120 to 121 atoms): 746 to 1,834 s each on 16 vCPUs (AMD EPYC, Intel Xeon).", "r²SCAN response to a field in VASP (again, by damped steps, as the Born charges had missed their sum rule), 2 runs (120 to 121 atoms): 1,378 to 4,973 s each on 16 vCPUs (AMD EPYC, Intel Xeon).", "r²SCAN+rVV10 force constants in VASP, 2 runs (120 to 121 atoms): 771 to 1,187 s each on 16 vCPUs (AMD EPYC, Intel Xeon).", "r²SCAN+rVV10 elastic constants in VASP, 6 runs (119 to 121 atoms): 1,138 to 2,838 s each on 16 vCPUs (AMD EPYC, Intel Xeon).", "HSE06 levels in VASP, 4 runs (119 to 121 atoms): 129 to 1,178 s each on 16 vCPUs (AMD EPYC, Intel Xeon).", "r²SCAN optical spectrum in VASP, 4 runs (119 to 121 atoms): 382 to 863 s each on 16 vCPUs (AMD EPYC, Intel Xeon).", "r²SCAN response to a field in VASP, with no result, 2 runs: 82 to 118 s each on 16 vCPUs (AMD EPYC, Intel Xeon)."]}